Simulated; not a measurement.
{"formula": "CsNa2PuI6", "space_group": "R3", "property": "relaxed structure and formation energy", "method": {"name": "r²SCAN+rVV10", "program": "dft", "known_error": "On compounds of Pa to Cm in our tests, with or without rVV10, it missed over 50 measured formation enthalpies by 0.07 to 0.08 eV per atom and 147 volumes by 2.2% on average."}, "notes": ["A learned potential took the relaxation's first steps, and DFT finished it. No distortion of lower symmetry was looked for, except any that an order of spins or orbitals brings, so the crystal may be unstable against one.", "The values with spin–orbit coupling rest on a further run, with no atom moved and the spins started along c. All the others leave it out. With Pa to Cm we haven't tested the coupling's effect on the formation energy against measurement, and it can differ much between functionals and between programs.", "The hull is built from a list of measured and predicted phases of these elements, in the same method. Most of those were relaxed by a learned potential and then loosely by DFT, which in a few left the potential's cell as it was.", "In our tests the cohesive energies of Th to Cm missed by up to 1 eV per atom.", "The density takes Pu's mass number as 244.", "A label such as Na1 counts that element's sites, in the structure's order.", "The formation energy is relative to bcc Cs, bcc Na, distorted δ-Pu (not its usual form, antiferromagnetic in r²SCAN+rVV10, unlike the real metal) and solid I₂.", "Our list of phases has no other structure of this formula, so none was compared.", "A partly filled 5f shell has several states in r²SCAN, and a calculation can end in one that is up to 0.1 eV per atom above the lowest, with another gap and another ranking of the magnetic orders.", "The moments on plutonium are the spins alone, without the orbital moment, which opposes the spin and is usually as large or larger. The real moments on plutonium, and their order, may be quite different, or they may vanish. With five 5f electrons plutonium's real moment is about 1 μB at most, and with six it is zero, so a larger spin here doesn't mean a larger real moment.", "Plutonium has no stable isotope, so this crystal is radioactive.", "With spin–orbit coupling a gap in r²SCAN+rVV10 is usually too narrow, so it needn't be nearer the real one than the gap without.", "r²SCAN+rVV10 can choose the wrong magnetic order, or give one to a crystal that really has none."], "caution": "Some of these results are doubtful; see the notes after them.", "values": {"formation_energy_eV_per_atom": -1.485, "energy_above_hull_meV_per_atom": 45, "cohesive_energy_eV_per_atom": 3.03, "band_gap_eV": 1.02, "gap_is_direct": true, "least_direct_gap_eV": 1.02, "density_g_per_cm3": 4.57, "volume_Å3_per_atom": 42.99, "magnetic_order": "ferromagnetic", "kind_of_order_is_decided_in_this_method": false, "net_moment_μB_per_formula_unit": 5.0, "formation_energy_with_spin_orbit_eV_per_atom": -1.46, "band_gap_with_spin_orbit_eV": 0.89, "dimensions_of_bonding": 3, "is_polar": true, "nearest_neighbours_Å": {"Pu–I": 3.11, "Na–I": 3.15, "Cs–I": 3.68}, "neighbours": {"Cs": "6 I (3 at 3.68 and 3 at 4.00 Å) [CsI₆ octahedron, angles 73 to 114°; 3 more I at 4.67 Å]", "Na1": "6 I (3 at 3.15 and 3 at 3.21 Å) [NaI₆ octahedron, angles 80 to 102°]", "Na2": "6 I (3 at 3.17 and 3 at 3.25 Å) [NaI₆ octahedron, angles 78 to 103°]", "Pu": "6 I (3 at 3.11 and 3 at 3.13 Å) [PuI₆ octahedron, angles 82 to 102°]", "I1": "1 Pu at 3.13 Å, 2 Na at 3.17 and 3.21 Å and 1 Cs at 4.00 Å", "I2": "1 Pu at 3.11 Å, 2 Na at 3.15 and 3.25 Å and 1 Cs at 3.68 Å"}, "lowest_mixture_of_other_formulas": [{"formula": "NaI", "space_group": "Fm-3m", "share_of_atoms": 0.4, "formation_energy_eV_per_atom": -1.472, "structure_is_from": "the Materials Project"}, {"formula": "Cs2PuI5", "space_group": "Pnma", "share_of_atoms": 0.4, "formation_energy_eV_per_atom": -1.646, "structure_is_from": "Alexandria"}, {"formula": "PuI3", "space_group": "Cmcm", "share_of_atoms": 0.2, "formation_energy_eV_per_atom": -1.414, "structure_is_from": "the Materials Project"}], "energy_above_that_mixture_meV_per_atom": 45}, "structure": {"cell": {"a": 8.154, "c": 22.4}, "sites": [["Cs", "3a", 0, 0, 0], ["Na", "3a", 0, 0, 0.2043], ["Na", "3a", 0, 0, 0.7257], ["Pu", "3a", 0, 0, 0.537], ["I", "9b", -0.0001, 0.3262, 0.4633], ["I", "9b", 0.1077, 0.769, 0.2934]], "relaxed_in": "r²SCAN+rVV10", "before_relaxation": {"source": "a calculated one from the Alexandria database", "space_group": "R3", "cell": {"a": 8.301, "c": 23.2}, "sites": [["Cs", "3a", 0, 0, 0], ["Na", "3a", 0, 0, 0.1998], ["Na", "3a", 0, 0, 0.7193], ["Pu", "3a", 0, 0, 0.5304], ["I", "9b", 0.0007, 0.3198, 0.4579], ["I", "9b", 0.1049, 0.7587, 0.2846]]}}, "notes_on_the_results": {"notes": ["Through its 6 I, Na1 shares edges with 3 Pu, and corners with 6 Na (Na–I–Na 127 to 162°). Through its 6 I, Na2 shares a face with 1 Pu, and corners with 6 Na (Na–I–Na 127 to 162°) and 3 Pu. Through its 6 I, Pu shares a face with 1 Na, edges with 3 Na, and corners with 3 Na. That count leaves out Cs.", "The magnetic order is undecided, since the lowest states are too close to rank with confidence.", "A distortion to a lower symmetry strains the crystal by up to 0.3% and shifts atoms by up to 0.03 Å, which is averaged out in the structure that is given.", "The band gap is direct, at the zone-boundary point k = (0, 0.5, 1). Both edges of the gap belong to the majority spin. The valence bands are as high at the zone-boundary point k = (0.5, 0, 0.5), to within 0.01 eV. r²SCAN puts the filled 5f levels of plutonium too high and the empty ones too low, so the real gap may be much wider than r²SCAN's, as it was by 1.5 to 2 eV in our tests of three dioxides. Here k is in the reciprocal axes of the conventional cell."]}, "run_times": {"relaxation_and_ground_state": ["The learned potential PET-OMat, first guess at the structure, which DFT may not use (10 atoms): 9 s on 4 vCPUs (AMD EPYC).", "r²SCAN+rVV10 single point (10 atoms, 25 k-points, spin-polarised): 5.3 min on 4 vCPUs (Intel Xeon).", "r²SCAN+rVV10 single point, 7 runs (spin-polarised): from 31 s (10 atoms, 4×4×4 k-mesh, light settings) to 8.7 min (10 atoms, 120 k-points) on 16 vCPUs, summing to 25 min.", "r²SCAN+rVV10 relaxation, 6 runs (spin-polarised): from 2.3 min (10 atoms, 98 k-points, 2 steps) to 38 min (20 atoms, 24 k-points, 10 steps) on 16 vCPUs (Intel Xeon), summing to 85 min.", "r²SCAN+rVV10 single point with band energies, 3 runs (10 atoms, spin-polarised): from 3.4 min (3×3×3 k-mesh, bands at 19 k-points) to 14 min (120 k-points, bands at 121 k-points) on 16 vCPUs (Intel Xeon), summing to 26 min.", "r²SCAN+rVV10+SOC single point with band energies, 2 runs (10 atoms, 3×3×3 k-mesh): 19 min (bands at 19 k-points) and 30 min (with a search for the band edges over many further k-points) on 16 vCPUs.", "Together these used 50 vCPU-hours."]}}